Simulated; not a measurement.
{"formula": "MnNb4S8", "space_group": "P6_3/mmc", "property": "optical response and colour of a metal", "method": {"name": "r²SCAN", "program": "dft", "known_error": "In our tests on 21 metals, its reflectance near 633 nm missed the measured one by 4 percentage points in the median, but by 19 to 28 in copper, TiN and AuAl₂, and in an earlier test by 38 in VN."}, "notes": ["The spectrum is that of independent particles, without local fields or spin–orbit coupling. The free electrons' damping isn't calculated, but taken as 0.1 eV. The transitions between bands are smeared by 0.1 eV, and their lifetimes, which would smooth peaks and dips, are left out.", "A reflectance is a flat surface's at normal incidence, and the colour is that of its mirror reflection in daylight. They and ε are means over polarisations. The film is free-standing and has that mean ε, and the sunlight is AM1.5G. The sphere is far smaller than the wavelength, and a value for a range is a mean over photon energy.", "These are the figures of the magnetic order that is given, and can change much with that order. The plasma energy and colour can be far off if the moments are false.", "The lowest plasmon is taken as the first energy at which ε₁ rises through zero with an ε₂ under 2, or under 5 if that zero is sharp. The strongest peak of energy loss can lie far higher. Over 8 eV ε₁ often grazes zero, so the plasmon can be many eV wide, and another zero could have counted. Its energy hasn't been tested against measurement.", "The remaining notes are on the crystal's structure and ground state.", "Without a U, r²SCAN can turn an insulating sulfide or selenide with moments into a metal, as r²SCAN did GaV₄S₈ in our tests, though most such metals had no gap in HSE06 either.", "r²SCAN can give a metal moments that are too large, or that the real one lacks, and can choose the wrong order."], "structure": {"cell": {"a": 6.714, "c": 12.489}, "sites": [["Mn", "2a", 0, 0, 0], ["Nb", "2b", 0, 0, 0.25], ["Nb", "6h", 0.5064, 1.0128, 0.25], ["S", "4f", "1/3", "2/3", 0.6224], ["S", "12k", 0.168, 0.336, 0.1262]], "relaxed_in": "r²SCAN", "starting_structure": "a measured one from the Crystallography Open Database"}, "values": {"unscreened_plasma_energy_of_free_electrons_eV": 1.9, "least_unscreened_plasma_energy_over_polarisations_eV": 1.21, "polarisation_of_plasmon_and_onset": "across c", "lowest_plasmon_eV": 21.29, "interband_onset_eV": null, "reflectance_percent": {"450 nm": 37, "550 nm": 35, "633 nm": 32, "650 nm": 32}, "permittivity_at_633_nm": {"ε1": 12, "ε2": 5.5}, "interband_ε2": {"0.5 eV": 15, "0.75 eV": 6.8, "1 eV": 2.8, "1.25 eV": 1.8, "1.5 eV": 2.6, "2 eV": 5.5, "3 eV": 10, "5 eV": 11}, "colour_CIELAB": {"L*": 65, "a*": 0, "b*": -4, "C*": 4}, "sunlight_absorbed_by_an_opaque_piece_percent": 68, "daylight_through_a_10_nm_film_percent": 45, "width_of_hyperbolic_range_eV": 0.0, "absorption_of_a_small_sphere_in_water_um2_per_um3": {"400 to 700 nm": 6.9, "700 to 1350 nm": 2.9}, "mean_interband_ε2_from_800_to_2500_nm": 4.8}, "ground_state": {"method": "r²SCAN", "program": "dft", "energy_above_hull_meV_per_atom": 0, "magnetic_order": "ferromagnetic"}, "notes_on_the_results": {"notes": ["The free electrons' plasma energy is 1.90 eV (2.2 across c and 1.2 along c). The plasmon is given for light polarised across c, where the crystal conducts best. That polarisation's ε₁ first rises through zero at 0.82 eV, but with an ε₂ of 5.5 that is too damped to count as a plasmon. The lowest zero that is sharp, or has little loss, is the plasmon at 21.29 eV.", "Up to 8 eV, the mean ε₂ of the transitions between bands has local peaks of 10 at 3.1 eV and 11 at 5.2 eV. For light polarised across c, the ε₂ of the transitions between bands is already over 1 at 0.3 eV, the lowest energy that is looked at, so no onset is given. A clear window, in which it stays under 1 just above the plasmon, is looked for only where the plasmon lies under 5 eV.", "At 633 nm, by axis, ε is 13 + 7.1i across c and 8.2 + 2.4i along c. Depending on the polarisation, it reflects 36% across c and 25% along c, a contrast of 12 points by the unrounded values.", "Between 0.5 and 5 eV, a small sphere of it in water absorbs with its most prominent peak at 0.79 eV, where its cross-section for each volume is 9.9 μm² per μm³ and ε is −0.86 + 6.0i for the polarisation that absorbs most. By 5 eV that cross-section has risen further, to 31. The sphere's plasmon needs ε₁ near −3.5 and a small ε₂.", "From 0.3 eV, the lowest energy that is looked at, to 0.82 eV, ε₁ is negative for one polarisation and positive for another, and that is the widest of several such stretches. But to count as hyperbolic it has to be larger in size than ε₂ in both, and no such range is 0.05 eV wide. Within that stretch it comes nearest at 0.44 eV, where ε is −21 + 27i across c and 11 + 14i along c."]}, "run_times": {"this_property": ["r²SCAN single point with independent-particle optics (26 atoms, 256 k-points, 191 empty bands, spin-polarised): 87 min on 16 vCPUs (AMD EPYC)."]}}